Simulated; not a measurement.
{"formula": "CsAg3TiSe4", "space_group": "P-43m", "property": "relaxed structure and formation energy", "method": {"name": "r²SCAN+rVV10", "program": "dft"}, "notes": ["A learned potential took the relaxation's first steps, and DFT finished it. No distortion of lower symmetry was looked for, except any that an order of spins or orbitals brings, so the crystal may be unstable against one.", "The hull is built from a list of measured and predicted phases of these elements, in the same method. Most of those were relaxed by a learned potential and then loosely by DFT, which in a few left the potential's cell as it was.", "In our tests the cohesive energies of 22 transition metals missed by 0.4 eV per atom on average, and a compound carries its elements' errors in proportion.", "The formation energy is relative to bcc Cs, fcc Ag, ω-Ti (lower in r²SCAN+rVV10 than its usual form) and trigonal Se.", "r²SCAN+rVV10 puts Cu's and Ag's filled d levels too high, so such a compound's gap is typically 0.6 to 1.1 eV too narrow, and can close."], "values": {"formation_energy_eV_per_atom": -0.729, "energy_above_hull_meV_per_atom": 84, "cohesive_energy_eV_per_atom": 3.62, "band_gap_eV": 1.42, "gap_is_direct": false, "least_direct_gap_eV": 2.0, "density_g_per_cm3": 4.92, "volume_Å3_per_atom": 30.74, "magnetic_order": "none", "dimensions_of_bonding": 3, "is_polar": false, "nearest_neighbours_Å": {"Ti–Se": 2.39, "Ag–Se": 2.71, "Cs–Se": 3.25}, "neighbours": {"Cs": "4 Se at 3.25 Å [CsSe₄ tetrahedron]", "Ag": "4 Se at 2.71 Å and 2 Ti at 3.26 Å [AgSe₄ tetrahedron, angles 92 to 119°]", "Ti": "4 Se at 2.39 Å and 6 Ag at 3.26 Å [TiSe₄ tetrahedron]", "Se": "1 Ti at 2.39 Å, 3 Ag at 2.71 Å and 1 Cs at 3.25 Å"}, "lowest_mixture_of_other_formulas": [{"formula": "Cs2Ag2TiSe4", "space_group": "C222", "share_of_atoms": 0.5, "formation_energy_eV_per_atom": -1.109, "structure_is_from": "OQMD"}, {"formula": "Ag2Se", "space_group": "P2_12_12_1", "share_of_atoms": 0.333, "formation_energy_eV_per_atom": -0.125, "structure_is_from": "the Materials Project"}, {"formula": "TiSe2", "space_group": "P-3m1", "share_of_atoms": 0.167, "formation_energy_eV_per_atom": -1.304, "structure_is_from": "the Materials Project"}], "energy_above_that_mixture_meV_per_atom": 84}, "structure": {"cell": {"a": 6.516}, "sites": [["Cs", "1a", 0, 0, 0], ["Ag", "3c", 0, 0.5, 0.5], ["Ti", "1b", 0.5, 0.5, 0.5], ["Se", "4e", 0.2879, 0.2879, 0.2879]], "relaxed_in": "r²SCAN+rVV10", "before_relaxation": {"source": "a calculated one, made by putting other elements into a structure from the Materials Project or the Crystallography Open Database and relaxing it with the learned potential PET-OMat", "space_group": "P-43m", "cell": {"a": 6.612}, "sites": [["Cs", "1a", 0, 0, 0], ["Ag", "3c", 0, 0.5, 0.5], ["Ti", "1b", 0.5, 0.5, 0.5], ["Se", "4e", 0.2892, 0.2892, 0.2892]]}}, "notes_on_the_results": {"notes": ["Through its 4 Se, Ag shares edges with 2 Ti, and corners with 8 Ag (Ag–Se–Ag 117°). Through its 4 Se, Ti shares edges with 6 Ag. That count leaves out Cs.", "Another structure of this formula, one from OQMD in space group P2_1/m, lies 81 meV per atom below the crystal. That structure has a formation energy of −0.810 eV per atom and 26.8 Å³ per atom, and is listed with 18 atoms in its primitive cell. On its own mesh of k-points, that structure's gap is 1.3 eV in r²SCAN+rVV10.", "No moments survive from a start with parallel spins.", "The band gap is indirect, from R to Γ. The least direct gap lies at M."], "on_the_method": {"known_error": "On compounds with a large volume per atom in our tests, it missed measured formation enthalpies by 0.06 eV per atom and volumes by 1.7% on average. Its competing phases and elements may have used any of our builds. Put on one zero, their energies agreed within 0.13 meV per atom in nine of ten, but about one magnetic run in fifty ended in another state."}}, "run_times": {"relaxation_and_ground_state": ["The learned potential PET-MAD, first guess at the structure, which DFT may not use (9 atoms): 24 s on 4 vCPUs (AMD EPYC).", "r²SCAN+rVV10 single point, 2 runs (9 atoms): 13 s (128 k-points) and 20 s (32 k-points, spin-polarised) on 4 vCPUs (Intel Xeon).", "r²SCAN+rVV10 relaxation (9 atoms, 32 k-points, 4 steps): 20 s on 4 vCPUs (Intel Xeon).", "r²SCAN+rVV10 single point with band energies, 2 runs (9 atoms, 32 k-points): 11 s (bands at 8 k-points) and 16 s (bands at 19 k-points) on 4 vCPUs (Intel Xeon).", "Together these used 6.9 vCPU-minutes."]}}